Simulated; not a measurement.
{"formula": "LiP7", "space_group": "I4_1/acd", "property": "Bader charges", "method": {"name": "r²SCAN, with Bader's analysis of the density", "program": "our DFT code", "known_error": "In our tests on over 100 crystals, our DFT code's and VASP's mean charges of an element differed by 0.01 e in the median, and by about 0.3 e at most, in perchlorates, where our DFT code's match a calculation with all the electrons."}, "notes": ["Sites are numbered by element in the order of the structure's list, and are given only where an element's atoms differ by 0.05 e or more.", "A Bader charge is not an oxidation state: in a salt it's usually smaller, and in an alloy it also counts how the atoms share the space.", "Our own script averages the atoms' charges, and gives any maximum of the density on a bond between two like atoms of a non-metal or metalloid to those atoms.", "The remaining notes are on the crystal's structure and ground state.", "The gap in r²SCAN is typically 20 to 30% too narrow, by our tests."], "structure": {"origin_choice": 2, "cell": {"a": 13.606, "c": 14.808}, "sites": [["Li", "16f", 0.1317, 0.3817, 0.125], ["P", "16e", 0.4608, 0, 0.25], ["P", "32g", 0.0603, 0.0629, 0.3516], ["P", "32g", 0.0772, 0.0791, 0.0779], ["P", "32g", 0.1783, 0.0454, 0.9648]], "relaxed_in": "r²SCAN", "starting_structure": "a calculated one from the Materials Project"}, "values": {"mean_charges_e": {"Li": 0.9, "P": -0.13}, "charges_of_unlike_sites_e": {"P1": -0.44, "P2": 0.01, "P3": -0.1, "P4": -0.14}, "mean_basin_volumes_Å3": {"Li": 4.2, "P": 23.5}}, "ground_state": {"method": "r²SCAN", "program": "our DFT code", "energy_above_hull_meV_per_atom": 0, "magnetic_order": "none"}, "run_times": {"this_property": ["Our DFT code, r²SCAN single point with Bader charges (64 atoms, 3×3×3 k-mesh): 26 s on 16 vCPUs (AMD EPYC)."]}}